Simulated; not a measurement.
{"formula": "Na2Th(PO4)2", "space_group": "C2/c", "property": "vacancy", "of": {"defect": "Th vacancy", "charge": 0}, "method": {"name": "r²SCAN supercell, relaxed in a fixed cell", "program": "dft", "known_error": "In 25 pure metals the vacancy's energy was 0.3 eV from the measured one on average and up to 1.1 eV off, and five vacancies other than O's in compounds with a gap were 0.2 to 1.1 eV too low; no alloy or metallic compound was checked, and of magnetic compounds only two oxides, whose O vacancies were 0.3 and 0.9 eV too high."}, "notes": ["Only the neutral defect was calculated, though in a crystal with a gap a charged one may cost less.", "An element's sites are numbered in the order in which the structure lists them.", "The values leave out spin–orbit coupling.", "The remaining notes are on the crystal's structure and ground state.", "The gap in r²SCAN is typically 20 to 30% too narrow, by our tests.", "With spin–orbit coupling a gap in r²SCAN is usually too narrow, so it needn't be nearer the real one than the gap without."], "caution": "Some of these results are doubtful; see the notes after them.", "structure": {"cell": {"a": 7.038, "b": 21.792, "c": 9.084, "beta": 111.24}, "sites": [["Na", "8f", 0.1072, 0.1891, 0.458], ["Na", "8f", 0.1262, 0.4372, 0.4954], ["Th", "4e", 0, 0.7029, 0.25], ["Th", "4e", 0, 0.9271, 0.25], ["P", "8f", 0.1798, 0.3106, 0.1495], ["P", "8f", 0.186, 0.0658, 0.1247], ["O", "8f", 0.0238, 0.3109, 0.4915], ["O", "8f", 0.035, 0.0809, 0.482], ["O", "8f", 0.1425, 0.1945, 0.9137], ["O", "8f", 0.1986, 0.2527, 0.2523], ["O", "8f", 0.2015, 0.0106, 0.233], ["O", "8f", 0.2088, 0.3687, 0.2491], ["O", "8f", 0.2219, 0.3785, 0.768], ["O", "8f", 0.2044, 0.4474, -0.0089]], "relaxed_in": "r²SCAN", "starting_structure": "a measured one from the Crystallography Open Database"}, "values": {"formation_energy_with_its_atom_put_in_its_element_eV": null, "element_as": null, "change_of_net_moment_muB": null}, "ground_state": {"method": "r²SCAN", "program": "dft", "energy_above_hull_meV_per_atom": 0, "magnetic_order": "none"}, "notes_on_the_results": {"notes": ["Those differ slightly, which adds to the error of any difference between the runs, and can by itself fail a check.", "Its energy isn't settled. Of the 64 atoms over 5.2 Å away, it moves 7 by more than the 0.5 Å that is allowed. The largest such move is O's 1.24 Å, so the supercell may be too small for it, or the crystal unstable. In a supercell of 104 atoms that repeats every 9.3 Å, the calculation gave 17.85 eV for the vacancy on Th2, against fcc Th (space group Fm-3m). A lone vacancy's energy in this crystal may be very different, so nothing here counts as a value. A learned potential (PET-OMat) gave DFT its first guess. 20 further starting structures for DFT had a new bond or two between the vacancy's anions, or one anion moved into the empty site. One of the second kind gave the lowest form.", "The remaining notes are on the crystal's structure and ground state.", "The ground state's band edges weren't searched for again with spin–orbit coupling, so its gap with that may be too wide."]}, "run_times": {"this_property": ["The learned potential PET-OMat, relaxations of a supercell with a vacancy (103 atoms, 2 defect positions): 6.7 min on 16 vCPUs (AMD EPYC).", "r²SCAN relaxation in a fixed cell, 39 runs (6 k-points): from 57 s (103 atoms, 11 steps) to 7.9 min (103 atoms, spin-polarised, 16 steps) on 16 vCPUs, summing to 1.9 h.", "r²SCAN single point, 74 runs: from 11 s (52 atoms, 24 k-points) to 3.0 min (103 atoms, 6 k-points, spin-polarised) on 16 vCPUs, summing to 84 min.", "r²SCAN single point (52 atoms, 12 k-points): 42 s on 4 vCPUs (Intel Xeon).", "r²SCAN single point, 8 runs (103 atoms, 6 k-points, spin-polarised): 1.8 to 4.8 min each on 16 vCPUs, summing to 30 min.", "Together these used 63 vCPU-hours.", "Its runs, timed or not, include those on the perfect crystal, but not any shared ones behind its element's energy."]}}